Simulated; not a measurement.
{"formula": "Ca3Ni7B2", "space_group": "R-3m", "property": "surface energy and work function", "of": {"face": "(0 0 0 1)", "termination": "half a plane of Ni, with Ca at 0.46 Å beneath it as cut"}, "method": {"name": "r²SCAN on a slab", "program": "dft", "known_error": "In our r²SCAN tests, work functions were 0.2 eV too low on average and up to 0.7 (37 faces of 16 crystals), and five elements' mean surface energies within 21% of measurement; compounds' are untested."}, "notes": ["The slab has no spin, so any moment that Ni would take up at the face is left out.", "The surface stress is rough: in our test on one face of a metal, it went from 0.8 to 1.9 N/m with the mesh and the thickness.", "The cut leaves half of one plane on each side, and a face that ends in a whole plane can have very different values.", "The cut breaks 39.9 Ca–Ni (2.98 to 3.01 Å), 13.3 Ca–Ca (3.08 Å) and 13.3 Ni–Ni (2.59 Å) bonds per nm², for the two new faces together.", "The slab is bare and stoichiometric. A learned potential (PET-OMat) chose its cut and starting positions, from which r²SCAN relaxed it. A reconstruction may have been missed, and no other thickness was tried."], "structure": {"cell": {"a": 5.101, "c": 21.094}, "sites": [["Ca", "3a", 0, 0, 0], ["Ca", "6c", 0, 0, 0.1451], ["Ni", "3b", 0, 0, 0.5], ["Ni", "18h", 0.1624, 0.8376, 0.3979], ["B", "6c", 0, 0, 0.3304]], "relaxed_in": "r²SCAN", "starting_structure": "a measured one from the Crystallography Open Database", "slab": {"atoms": 48, "thickness_A": 14.1, "surface_cell": {"a": 5.1, "b": 8.84, "gamma": 90.0}}}, "values": {"surface_energy_J_per_m2": 1.33, "work_function_eV": 2.6, "tensile_surface_stress_averaged_over_directions_N_per_m": 2.0, "outer_atoms_move_out_from_slab_middle_A": {"Ni": -0.32}}, "ground_state": {"method": "r²SCAN", "program": "dft", "energy_above_hull_meV_per_atom": 0, "magnetic_order": "none"}, "notes_on_the_results": {"notes": ["Another cut of this face gives 1.35 J/m², as the mean of its two sides."]}, "run_times": {"this_property": ["The learned potential PET-OMat, first guess at the structure, which DFT may not use (12 atoms): 11 s on 4 vCPUs (Intel Xeon).", "The learned potential PET-OMat, screening and relaxations of candidate slabs, 3 runs (at most 112 atoms): from 48 s (1 face) to 5.6 min (13 faces) on 16 vCPUs, summing to 7.2 min.", "r²SCAN relaxation in a fixed cell, 7 runs (cell with vacuum): from 23 s (24 atoms, 64 k-points, 4 steps) to 4.1 min (72 atoms, 20 k-points, 6 steps) on 16 vCPUs (AMD EPYC), summing to 14 min.", "r²SCAN single point, 13 runs: from 22 s (24 atoms, 121 k-points, cell with vacuum) to 4.7 min (72 atoms, 48 k-points, cell with vacuum) on 16 vCPUs, summing to 25 min.", "Together these used 12 vCPU-hours.", "These runs were for 7 cuts of its faces together."]}}